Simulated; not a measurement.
{"formula": "NaLiB2N2H10", "space_group": "P-1", "property": "effective masses", "method": {"name": "r²SCAN without spin–orbit coupling or phonons, as the bare bands' conductivity masses, averaged over each edge's carriers at 300 K", "program": "The DFT code and BoltzTraP2 26.3.1", "known_error": "We have no test on bands as narrow as its holes', whose masses depend strongly on the functional, and whose real carriers often hop as small polarons, while in our tests the electrons' masses of 12 semiconductors were 8% off HSE06's."}, "notes": ["A carrier's mass is the harmonic mean over directions.", "The distance to the next band is the least at one k-point, among the states within 0.1 eV of the edge.", "Coordinates of k are in the reciprocal axes of the conventional cell.", "The remaining notes are on the crystal's structure and ground state.", "The gap in r²SCAN is typically 20 to 30% too narrow, by our tests."], "caution": "Some of these results are doubtful; see the notes after them.", "values": {"electron_mass_mₑ": 1.6, "electron_masses_by_direction_mₑ": {"at 17° from [110]": 0.82, "at 20° from [1−11]": 2.1, "at 2° from [011]": 4.9}, "electron_density_of_states_mass_mₑ": 2.3, "effective_density_of_conduction_states_at_300_K_per_cm3": 8.5e+19, "conduction_bottom_at": "zone-boundary point k = (0, 0, 0.5)", "distance_to_the_next_conduction_band_eV": 1.07, "hole_mass_mₑ": 3.9, "hole_masses_by_direction_mₑ": {"at 10° from a": 1.9, "at 5° from [111]": 5.5, "at 19° from [01−1]": 17}, "hole_density_of_states_mass_mₑ": 8.8, "effective_density_of_valence_states_at_300_K_per_cm3": 6.6e+20, "valence_top_at": "zone-boundary point k = (0.5, 0, −0.5)", "distance_to_the_next_valence_band_eV": 0.0}, "structure": {"cell": {"a": 5.056, "b": 7.147, "c": 8.777, "alpha": 102.55, "beta": 101.36, "gamma": 109.6}, "sites": [["Na", "2i", 0.1476, 0.268, 0.4813], ["Li", "2i", 0.4907, 0.061, 0.8697], ["B", "2i", -0.0366, 0.8717, 0.2478], ["B", "2i", 0.3551, 0.6894, 0.6967], ["N", "2i", 0.1078, 0.7573, 0.1429], ["N", "2i", 0.4883, 0.2214, 0.1163], ["H", "2i", 0.0452, 0.9756, 0.7941], ["H", "2i", -0.0232, 0.6825, 0.0262], ["H", "2i", 0.0974, 0.5725, 0.6704], ["H", "2i", 0.1159, 0.9365, 0.3904], ["H", "2i", 0.1325, 0.6419, 0.1868], ["H", "2i", 0.2677, 0.1704, 0.0979], ["H", "2i", 0.2911, 0.2366, 0.7577], ["H", "2i", 0.3625, 0.8316, 0.6373], ["H", "2i", 0.4738, 0.5898, 0.6231], ["H", "2i", 0.5394, 0.341, 0.0678]], "relaxed_in": "r²SCAN", "starting_structure": "a calculated one from the Open Quantum Materials Database"}, "ground_state": {"method": "r²SCAN", "program": "dft", "energy_above_hull_meV_per_atom": 34, "magnetic_order": "none"}, "notes_on_the_results": {"notes": ["HSE06 puts the valence top at zone-boundary point k = (0.5, 0, 0), so the holes' masses may differ from these.", "The remaining notes are on the crystal's structure and ground state.", "Learned potentials relaxed some other structures of this formula and put them higher, and DFT didn't calculate them, so one may still be lower."]}, "run_times": {"this_property": ["r²SCAN single point with band energies, 5 runs (32 atoms, 48 k-points): from 9 s (bands at 100 k-points) to 16 s (bands at 305 k-points) on 16 vCPUs (AMD EPYC), summing to 65 s.", "BoltzTraP2, band interpolation and Boltzmann transport (32 atoms, 4 bands, 633 irreducible k-points): 7 s on 4 vCPUs (Intel Xeon).", "Together these used 18 vCPU-minutes."]}}